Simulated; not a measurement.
{"formula": "KCdClF2", "space_group": "P4/mmm", "property": "spin–orbit splittings at the band edges", "method": {"name": "r²SCAN with spin–orbit coupling", "program": "dft", "known_error": "In our tests on 11 semiconductors with no atom heavier than tellurium, r²SCAN's split-off energies were typically 5% under the measured ones (in Carrier and Wei, arXiv:cond-mat/0403409), while its gaps are usually too narrow, and its spin splittings have had only one test against measurement (Sakano et al., arXiv:1205.3005)."}, "notes": ["The bands, and so the gap, were made self-consistent with spin–orbit coupling, with no atom moved.", "The crystal has an inversion, which with time reversal keeps every level twofold, so no band's spins are split.", "The remaining notes are on the crystal's structure and ground state.", "The gap of a halide in r²SCAN is typically 25 to 35% too narrow, by our tests."], "values": {"r²SCAN_gap_without_the_coupling_eV": 3.65, "r²SCAN_gap_with_the_coupling_eV": 3.64, "valence_top_at": "A", "conduction_bottom_at": "Γ", "valence_spin_splitting_meV": 0, "valence_spin_splitting_coefficient_α_eV_Å": 0, "conduction_spin_splitting_meV": 0, "conduction_spin_splitting_coefficient_α_eV_Å": 0}, "structure": {"cell": {"a": 4.417, "c": 5.21}, "sites": [["K", "1a", 0, 0, 0], ["Cd", "1d", 0.5, 0.5, 0.5], ["Cl", "1c", 0.5, 0.5, 0], ["F", "2e", 0, 0.5, 0.5]], "relaxed_in": "r²SCAN", "starting_structure": "a calculated one from the Alexandria database"}, "ground_state": {"method": "r²SCAN", "program": "dft", "energy_above_hull_meV_per_atom": 77, "magnetic_order": "none"}, "notes_on_the_results": {"notes": ["Without the coupling, neither edge is a threefold level that lies clear of the other bands, so no split-off energy is given."]}, "run_times": {"this_property": ["r²SCAN+SOC single point with band energies (5 atoms, 5×5×5 k-mesh, with a search for the band edges over many further k-points): 7 s on 16 vCPUs (Intel Xeon)."]}}